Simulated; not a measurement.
{"formula": "RbNpGeO5", "space_group": "C2/c", "property": "refractive index and optical absorption", "method": {"name": "r²SCAN by independent particles, moved to HSE06's gap, without excitons, local fields, phonons or spin–orbit coupling", "program": "dft", "known_error": "We have no test on magnets, and in our tests on 54 other crystals with direct gaps over 1.2 eV, it missed the refractive index measured below the gap by 3% on average."}, "notes": ["Spin–orbit coupling, which is left out, splits a partly filled f shell, and may change the gap and this spectrum markedly.", "The onsets share the error of HSE06's gap. We have no test on such magnets, and in our tests on four magnetic dioxides of actinides HSE06 missed the measured gap by 0.3 eV on average.", "The remaining notes are on the crystal's structure and ground state.", "A partly filled 5f shell has several states in r²SCAN, and a calculation can end in one that is up to 0.1 eV per atom above the lowest, with another gap and another ranking of the magnetic orders.", "The ground state's moments on neptunium are the spins alone, without the orbital moments that spin–orbit coupling brings. The real moments on neptunium, and their order, may be quite different, or they may vanish.", "r²SCAN puts the filled 5f levels of neptunium too high and the empty ones too low, so the real gap may be much wider than r²SCAN's, as it was by 1.5 to 2 eV in our tests of three dioxides.", "With spin–orbit coupling a gap in r²SCAN is usually too narrow, so it needn't be nearer the real one than the gap without.", "r²SCAN can choose the wrong magnetic order, or give one to a crystal that really has none."], "caution": "Some of these results are doubtful; see the notes after them.", "structure": {"cell": {"a": 7.384, "b": 9.846, "c": 7.928, "beta": 115.21}, "sites": [["Rb", "4e", 0, 0.3354, 0.25], ["Np", "4a", 0, 0, 0], ["Ge", "4e", 0, 0.6908, 0.25], ["O", "4e", 0, 0.0596, 0.25], ["O", "8f", 0.0825, 0.2051, 0.6149], ["O", "8f", 0.1964, 0.4176, 0.8937]], "relaxed_in": "r²SCAN", "starting_structure": "a calculated one from the Alexandria database"}, "values": {"refractive_index_at_long_wavelengths": 1.87, "electronic_permittivity": 3.51, "refractive_index_at_589_nm": 1.92, "refractive_index_at_589_nm_by_polarisation": {"at 14° from a": 1.88, "at 5° from b": 1.9, "at 12° from c": 1.97}, "birefringence_at_long_wavelengths": 0.086, "birefringence_at_589_nm": 0.091, "abbe_number": 25, "onset_of_direct_absorption_at_1_per_μm_eV": 3.31, "onset_above_band_gap_eV": 0.06, "onset_of_direct_absorption_at_10_per_μm_eV": 4.92, "direct_absorption_at_589_nm_per_μm": 0, "efficiency_of_an_ideal_solar_cell_0.5_μm_thick_by_direct_absorption_percent": 1.9}, "ground_state": {"method": "r²SCAN", "program": "dft", "energy_above_hull_meV_per_atom": 65, "magnetic_order": "antiferromagnetic"}, "notes_on_the_results": {"notes": ["Every transition is moved up by 2.09 eV, which makes the least direct gap 3.25 eV, as in HSE06. That is also its band gap.", "The transition across r²SCAN's least direct gap is forbidden or nearly so: its Kane energy 2|p|²/m is under 0.01 eV. No transition at that point up to 3.0 eV higher has a mean Kane energy of 1 eV.", "The polarisations' onsets lie close together: their spread, from where one reaches 1 per μm to where all do, is 0.06 eV.", "Up to 10 eV, the mean ε₂, smoothed by 0.1 eV, has 6 peaks, of which the lowest in energy and the most prominent are 0.31 at 3.4 eV, 2.5 at 5.7 eV, 2.9 at 7.2 eV and 2.8 at 8.5 eV.", "The shift exceeds the gap that it corrects, so the strength of the absorption near the edge is uncertain. Where that absorption is strong, the index is uncertain too, even at long wavelengths. In a magnet one shift for all transitions is crude, and those within an ion's own shell, which colour many such crystals, are missing. With Np, spin–orbit coupling could lower the edge by anything from almost nothing to about 1.2 eV, and no value from this spectrum is corrected for that. If p, d or f levels of Np form a band edge, spin–orbit coupling mixes them, which can brighten a weak or forbidden transition, though not one that parity forbids. r²SCAN misplaces the f levels of Np, so the transitions from or to them are unreliable.", "The remaining notes are on the crystal's structure and ground state.", "The ground state's band edges weren't searched for again with spin–orbit coupling, so its gap with that may be too wide."]}, "run_times": {"this_property": ["HSE06 single point with band energies, 2 runs (32 atoms, 18 k-points, bands at 7 k-points, spin-polarised): 12 to 17 min each on 32 vCPUs.", "PBEsol+U single point, 2 runs (32 atoms, 6 k-points, spin-polarised): 14 to 54 s each on 4 vCPUs (AMD EPYC).", "PBEsol+U search for the lowest filling of the orbitals (32 atoms, 6 k-points, spin-polarised, light settings): 84 s on 4 vCPUs (AMD EPYC).", "r²SCAN single point with independent-particle optics, 2 runs (32 atoms, 90 k-points, spin-polarised): 3.2 min (1 k-point for the optics, 91 empty bands) and 34 min (154 empty bands, k·p interpolation between the k-points) on 16 vCPUs (AMD EPYC).", "Together these used 26 vCPU-hours."]}}